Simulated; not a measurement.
{"formula": "K2NaUCl6", "space_group": "P2_1/c", "property": "electric field gradients and quadrupole couplings", "method": {"name": "r²SCAN+U (U = 1 eV on uranium)", "program": "dft", "known_error": "In our tests on 74 crystals, none a known magnet or with a U, 83 quadrupole couplings lay typically 10% from the measured ones, but small ones can be far off, and in four salts with nearly degenerate d orbitals Fe's Mössbauer splittings were mostly 1.6 to 3 times too large."}, "notes": ["The gradients are for atoms at rest. Vzz is the tensor's principal value of largest size. A coupling is the size of eQVzz/h, for the isotope's tabulated quadrupole moment Q (Stone, IAEA, INDC(NDS)-0833, 2021). A site's number counts its element's sites in the structure's order.", "Spin–orbit coupling is left out, which can move the gradients at and beside U. In our tests it moved some heavy elements' by next to nothing, and Bi's in Bi₂Se₃ by over half.", "The gradients are those of the magnetic state, whose order, uneven filling of the orbitals or slight distortion can give a site a gradient or an asymmetry that the structure's symmetry forbids. Where it makes a site's atoms differ, the largest is given. An NQR line leaves out the hyperfine field of that order, which would split it.", "The remaining notes are on the crystal's structure and ground state.", "The ground state's moments on uranium are the spins alone, without the orbital moments that spin–orbit coupling brings. The real moments on uranium, and their order, may be quite different, or they may vanish.", "In our tests on UO₂, CeO₂ and CeF₃, the gap in r²SCAN+U was about 1 to 3 eV too narrow (against the measured gaps in Chen and Kaltsoyannis, J. Phys. Chem. C 126, 11426, 2022; Lukens et al., Chemical Science, 2023; and Itoh et al., Journal of Luminescence, 2009).", "With spin–orbit coupling a gap in r²SCAN+U is usually too narrow, so it needn't be nearer the real one than the gap without.", "r²SCAN+U can choose the wrong magnetic order, or give one to a crystal that really has none."], "caution": "The crystal's structure or ground state is in some doubt; see the notes after the results.", "structure": {"cell": {"a": 7.304, "b": 7.73, "c": 12.662, "beta": 123.8}, "sites": [["K", "4e", 0.2172, 0.0756, 0.7447], ["Na", "2a", 0, 0, 0], ["U", "2d", 0.5, 0, 0.5], ["Cl", "4e", 0.1388, 0.1951, 0.4445], ["Cl", "4e", 0.2489, 0.702, 0.4391], ["Cl", "4e", 0.3655, 0.0387, 0.2496]], "relaxed_in": "r²SCAN+U (U = 1 eV on uranium)", "starting_structure": "a calculated one from the Alexandria database"}, "values": {"sites": {"K": {"Vzz_1e21_V_per_m2": -0.81, "asymmetry": 0.79, "isotope": "39K", "quadrupole_coupling_size_MHz": 1.19, "highest_NQR_line_MHz": 0.652}, "Na": {"Vzz_1e21_V_per_m2": 0.11, "asymmetry": 0.59, "isotope": "23Na", "quadrupole_coupling_size_MHz": 0.277, "highest_NQR_line_MHz": 0.146}, "U": {"Vzz_1e21_V_per_m2": null}, "Cl1": {"Vzz_1e21_V_per_m2": 2.71, "asymmetry": 0.37, "Vzz_axis": "towards a neighbouring U", "isotope": "35Cl", "quadrupole_coupling_size_MHz": 5.34, "highest_NQR_line_MHz": 2.73}, "Cl2": {"Vzz_1e21_V_per_m2": 3.15, "asymmetry": 0.34, "Vzz_axis": "towards a neighbouring U", "isotope": "35Cl", "quadrupole_coupling_size_MHz": 6.23, "highest_NQR_line_MHz": 3.17}, "Cl3": {"Vzz_1e21_V_per_m2": 2.79, "asymmetry": 0.52, "Vzz_axis": "towards a neighbouring U", "isotope": "35Cl", "quadrupole_coupling_size_MHz": 5.52, "highest_NQR_line_MHz": 2.88}}}, "ground_state": {"method": "r²SCAN+U", "program": "dft", "energy_above_hull_meV_per_atom": 27, "magnetic_order": "ferromagnetic", "kind_of_order_is_decided_in_this_method": false}, "notes_on_the_results": {"notes": ["In 10²¹ V/m², Vzz comes out as −3.05 (asymmetry 0.32) at U. That isn't given as a value, since the f shell may be partly filled, and this calculation can't be relied on for which of its orbitals are filled.", "By Löwdin's projections, Cl1's p orbital along the axis of Vzz holds 1.81 electrons, and the two across it 1.89 each on average; Cl2's p orbital along the axis of Vzz holds 1.81 electrons, and the two across it 1.90 each on average; Cl3's p orbital along the axis of Vzz holds 1.81 electrons, and the two across it 1.89 each on average. These counts move charge from anions to cations, so they compare only between sites with like neighbours, and to about 0.03 electron. In our tests an imbalance of under 0.2 electron followed the gradient poorly.", "The remaining notes are on the crystal's structure and ground state.", "The magnetic order is undecided, since the lowest states are too close to rank with confidence. The spins lie 7.3 Å or more apart and hardly couple, so they would be paramagnetic at all but the lowest temperatures.", "The electrons with a U may settle in several states, and this is the lowest that a search found in this cell."]}, "run_times": {"this_property": ["r²SCAN+U single point with electric field gradients (20 atoms, 72 k-points, spin-polarised): 42 s on 16 vCPUs (Intel Xeon).", "r²SCAN+U single point (20 atoms, 72 k-points, spin-polarised): 1.9 min on 16 vCPUs (Intel Xeon).", "Together these used 42 vCPU-minutes."]}}